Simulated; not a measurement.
{"formula": "LiLuSe2", "space_group": "R-3m", "property": "relaxed structure and formation energy", "method": {"name": "r²SCAN", "program": "dft", "known_error": "On compounds other than oxides and halides in our tests, it missed measured formation enthalpies by 0.06 eV per atom and volumes by 1.6% on average. Its competing phases and elements may have used any of our builds. Put on one zero, their energies agreed within 0.13 meV per atom in nine of ten, but about one magnetic run in fifty ended in another state."}, "notes": ["A learned potential took the relaxation's first steps, and DFT finished it. No distortion of lower symmetry was looked for, except any that an order of spins or orbitals brings, so the crystal may be unstable against one.", "The hull is built from a list of measured and predicted phases of these elements, in the same method. Most of those were relaxed by a learned potential and then loosely by DFT, which in a few left the potential's cell as it was.", "The gap in r²SCAN is typically 20 to 30% too narrow, by our tests."], "values": {"formation_energy_eV_per_atom": -1.906, "energy_above_hull_meV_per_atom": 0, "cohesive_energy_eV_per_atom": 4.65, "band_gap_eV": 2.09, "gap_is_direct": false, "least_direct_gap_eV": 3.37, "density_g_per_cm3": 6.36, "volume_Å3_per_atom": 22.18, "magnetic_order": "none", "dimensions_of_bonding": 3, "is_polar": false, "nearest_neighbours_Å": {"Lu–Se": 2.8, "Li–Se": 2.82}, "neighbours": {"Li": "6 Se at 2.82 Å [LiSe₆ octahedron]", "Lu": "6 Se at 2.80 Å [LuSe₆ octahedron]", "Se": "3 Lu at 2.80 Å and 3 Li at 2.82 Å"}, "shortest_distances_of_other_pairs_Å": {"Li–Lu": 3.97, "Li–Li": 3.98, "Lu–Lu": 3.98}, "lowest_mixture_of_other_formulas": [{"formula": "Lu2Se3", "space_group": "Fddd", "share_of_atoms": 0.625, "formation_energy_eV_per_atom": -2.096, "structure_is_from": "the Materials Project"}, {"formula": "Li2Se", "space_group": "Fm-3m", "share_of_atoms": 0.375, "formation_energy_eV_per_atom": -1.429, "structure_is_from": "the Materials Project"}], "energy_above_that_mixture_meV_per_atom": -60}, "structure": {"cell": {"a": 3.98, "c": 19.406}, "sites": [["Li", "3a", 0, 0, 0], ["Lu", "3b", 0, 0, 0.5], ["Se", "6c", 0, 0, 0.2492]], "relaxed_in": "r²SCAN", "before_relaxation": {"source": "a calculated one, made by putting other elements into a structure from the Materials Project or the Crystallography Open Database and relaxing it with the learned potential PET-OMat", "space_group": "R-3m", "cell": {"a": 3.991, "c": 19.463}, "sites": [["Li", "3a", 0, 0, 0], ["Lu", "3b", 0, 0, 0.5], ["Se", "6c", 0, 0, 0.2495]]}}, "notes_on_the_results": {"notes": ["Through its 6 Se, Li shares edges with 6 Li and 6 Lu, and corners with 6 Lu. Through its 6 Se, Lu shares edges with 6 Li and 6 Lu, and corners with 6 Li.", "The formation energy is relative to bcc Li, hcp Lu (ferromagnetic in r²SCAN, unlike the real metal; the moments lower that metal by about 25 meV per Lu atom) and trigonal Se.", "Learned potentials relaxed some other structures of this formula and put them higher, and DFT didn't calculate them, so one may still be lower. The nearest is in space group I4_1/amd, and is estimated to lie about 25 meV per atom higher.", "The relaxed crystal is itself among the listed phases, one built by analogy with a form of LiErSe₂.", "No moments survive from a start with parallel spins.", "The band gap is indirect, from a point near k = (0.05, 0.05, 0) to the zone-boundary point k = (0, 0.5, 1). The least direct gap lies at a point near k = (0.02, 0.38, 1.13). Here k is in the reciprocal axes of the conventional cell."]}, "run_times": {"relaxation_and_ground_state": ["The learned potential PET-MAD, first guess at the structure, which DFT may not use (4 atoms): 9 s on 4 vCPUs (Intel Xeon).", "r²SCAN single point, 2 runs (4 atoms): 7 s (500 k-points) and 8 s (108 k-points, spin-polarised) on 4 vCPUs (AMD EPYC).", "r²SCAN relaxation (4 atoms, 108 k-points, 5 steps): 7 s on 4 vCPUs (AMD EPYC).", "r²SCAN single point with band energies, 3 runs (4 atoms, 108 k-points): from 3 s (bands at 28 k-points) to 8 s (bands at 88 k-points) on 4 vCPUs (AMD EPYC), summing to 17 s.", "Together these used 3.2 vCPU-minutes."]}}